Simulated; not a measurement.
{"formula": "NiInTiSe3", "space_group": "P2_1/m", "property": "electric field gradients and quadrupole couplings", "method": {"name": "r²SCAN", "program": "our DFT code", "known_error": "In our tests on 74 crystals, none a known magnet or with a U, 83 quadrupole couplings lay typically 10% from the measured ones, but small ones can be far off, and in four salts with nearly degenerate d orbitals Fe's Mössbauer splittings were mostly 1.6 to 3 times too large."}, "notes": ["The gradients are for atoms at rest. Vzz is the tensor's principal value of largest size. A coupling is the size of eQVzz/h, for the isotope's tabulated quadrupole moment Q (Stone, IAEA, INDC(NDS)-0833, 2021). A site's number counts its element's sites in the structure's order.", "Spin–orbit coupling is left out, which can move the gradients at and beside In. In our tests it moved some heavy elements' by next to nothing, and Bi's in Bi₂Se₃ by over half.", "The gradient at Ni is less sure than the known error says. In our repeats of gradients over 0.3 × 10²¹ V/m² that passed our other checks, our DFT code's and VASP's sizes differed by over a quarter at 17 of 48 sites of Ni and 12 of 44 of Ir, against 4% of all others.", "The gradients are those of the magnetic state, whose order, uneven filling of the orbitals or slight distortion can give a site a gradient or an asymmetry that the structure's symmetry forbids. Where it makes a site's atoms differ, the largest is given. An NQR line leaves out the hyperfine field of that order, which would split it.", "The remaining notes are on the crystal's structure and ground state.", "Without a U, r²SCAN can turn an insulating sulfide or selenide with moments into a metal, as r²SCAN did GaV₄S₈ in our tests, though most such metals had no gap in HSE06 either."], "caution": "Some of these results are doubtful; see the notes after them.", "structure": {"cell": {"a": 8.387, "b": 3.663, "c": 9.202, "beta": 112.21}, "sites": [["Ni", "2e", 0.0857, 0.25, 0.0988], ["In", "2e", 0.2419, 0.25, 0.7425], ["Ti", "2e", 0.7027, 0.25, 0.6728], ["Se", "2e", 0.102, 0.25, 0.3605], ["Se", "2e", 0.5359, 0.25, 0.3613], ["Se", "2e", 0.7775, 0.25, 0.9632]], "relaxed_in": "r²SCAN", "starting_structure": "a calculated one from the Alexandria database"}, "values": {"sites": {"Ni": {"Vzz_1e21_V_per_m2": -3.59, "asymmetry": 0.75, "isotope": "61Ni", "quadrupole_coupling_size_MHz": 14.1, "highest_NQR_line_MHz": 7.66}, "In": {"Vzz_1e21_V_per_m2": 4.5, "asymmetry": 0.27, "Vzz_axis": "at 88° to its shortest bond (to Se)", "isotope": "115In", "quadrupole_coupling_size_MHz": 84.1, "highest_NQR_line_MHz": 13.9}, "Ti": {"Vzz_1e21_V_per_m2": -2.56, "asymmetry": 0.2, "isotope": "49Ti", "quadrupole_coupling_size_MHz": 15.3, "highest_NQR_line_MHz": 3.26}, "Se1": {"Vzz_1e21_V_per_m2": 6.62, "asymmetry": 0.76}, "Se2": {"Vzz_1e21_V_per_m2": 7.13, "asymmetry": 0.63}, "Se3": {"Vzz_1e21_V_per_m2": -10.1, "asymmetry": 0.97}}}, "ground_state": {"method": "r²SCAN", "program": "our DFT code", "energy_above_hull_meV_per_atom": 78, "magnetic_order": "antiferromagnetic", "kind_of_order_is_decided_in_this_method": false}, "notes_on_the_results": {"notes": ["By Löwdin's projections, In's p orbital along the axis of Vzz holds 0.31 electrons, and the two across it 0.38 each on average. These counts move charge from anions to cations, so they compare only between sites with like neighbours, and to about 0.03 electron. In our tests an imbalance of under 0.2 electron followed the gradient poorly.", "At Ni, Ti, Se1, Se2 and Se3, a coarser mesh of k-points may change the gradient by up to a quarter, or by 0.04 × 10²¹ V/m² where it is small.", "Where the asymmetry is near 1, Vzz's sign and axis say little.", "The remaining notes are on the crystal's structure and ground state.", "The magnetic order is undecided, since the lowest states are too close to rank with confidence. DFT often gives a metal weak moments that the real one lacks, so this one's may not be real."]}, "run_times": {"this_property": ["Our DFT code, r²SCAN single point with electric field gradients, 2 runs (24 atoms, spin-polarised): 82 s (198 k-points) and 5.6 min (378 k-points) on 16 vCPUs.", "Our DFT code, r²SCAN single point (24 atoms, 192 k-points, spin-polarised): 2.6 min on 16 vCPUs (AMD EPYC).", "Together these used 2.6 vCPU-hours."]}}